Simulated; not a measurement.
{"formula": "Zr6CuAl2", "space_group": "P-62m", "property": "orbital make-up of the electronic states", "method": {"name": "r²SCAN, with Löwdin's projections of the states", "program": "our DFT code", "known_error": "In our tests on 61 crystals, our DFT code and VASP agreed within 0.05 eV on a centre and 1 point on a share nine times in ten, but another choice of orbitals often changes a share by 10 to 60% of itself, and typically moves a centre by 0.1 eV, or by 0.3 for an early metal's d and 0.7 for a metal's p."}, "notes": ["Our DFT code projects the states on free atoms' orbitals, made orthogonal by Löwdin's method, and our own script averages over energy, so counts and shares are approximate.", "A shell's centre is the mean energy of the middle 80% of its filled states, over all its element's atoms, and its marks are the means around their 10% and 90% points. Its count includes its share of the bonds, so a formally empty shell has one too.", "Energies are from the Fermi level, and states are counted down to −12 eV, or −17 for Zr 4d and Al 3p. A shell may have gaps between its marks, so its centre is a mean and needn't be a level. Weight in a distant band can pull a mark far out, and the centre too.", "Densities of states are of both spins, and are converged to about 5%, except beside narrow peaks and in dips. Those at the Fermi level are averaged over about 0.1 eV, so beside a steep edge they take in its tail.", "The rest of the states lies in shells that aren't named, such as most elements' outer s, or in no orbital, as between the atoms. Most metals' empty p shells aren't projected on, so their neighbours' counts and shares take in part of that weight."], "values": {"filled_shells": {"Zr 4d": {"electrons_per_atom": 3.1, "centre_eV": -1.38, "lower_mark_eV": -3.8, "upper_mark_eV": -0.2}, "Cu 3d": {"electrons_per_atom": 9.6, "centre_eV": -3.92, "lower_mark_eV": -4.1, "upper_mark_eV": -3.4}, "Al 3p": {"electrons_per_atom": 2.4, "centre_eV": -1.94, "lower_mark_eV": -4.1, "upper_mark_eV": -0.5}}, "states_at_the_fermi_level_per_eV_per_atom": 1.01, "mean_states_per_eV_per_atom_in_ranges_from_the_fermi_level": {"−1.5 to 0 eV": 1.16, "−0.3 to 0 eV": 1.24, "0 to 0.3 eV": 0.96, "0 to 1.5 eV": 0.91}, "shares_at_the_fermi_level_percent": {"Zr 4d": 75, "Al 3p": 10, "Cu 3d": 2, "the rest": 13}, "states_at_the_fermi_level_per_eV_per_atom_of_its_element": {"Zr 4d": 1.13, "Cu 3d": 0.14, "Al 3p": 0.45}}, "structure": {"cell": {"a": 7.931, "c": 3.399}, "sites": [["Zr", "3f", 0.4006, 0, 0], ["Zr", "3g", 0.739, 0, 0.5], ["Cu", "1a", 0, 0, 0], ["Al", "2d", "1/3", "2/3", 0.5]], "relaxed_in": "r²SCAN", "starting_structure": "a calculated one from the Alexandria database"}, "ground_state": {"method": "r²SCAN", "program": "our DFT code", "energy_above_hull_meV_per_atom": 33, "magnetic_order": "none"}, "notes_on_the_results": {"notes": ["Within 1.5 eV of the Fermi level the density of states, per eV and atom and averaged over about 0.1 eV, is highest (1.52) at −0.65 eV. It stays above half of that from −1.73 to +0.33 eV, which reaches beyond those 1.5 eV. Within 1.5 eV of the Fermi level it is lowest (0.61) at +0.50 eV."]}, "run_times": {"this_property": ["Our DFT code, r²SCAN single point with density of states (9 atoms, 275 k-points, 1,900-point k-mesh for the density of states): 27 s on 16 vCPUs (AMD EPYC)."]}}